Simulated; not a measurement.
{"formula": "Ca2HfVO6", "space_group": "P2_1/c", "property": "magnetic ordering temperature, exchange couplings and magnons", "method": {"name": "r²SCAN+U (U = 1 eV on V) fit to collinear orders' energies, with a classical Monte Carlo", "program": "The DFT code and UppASD 6.0.2", "known_error": "On oxides and fluorides with a U it was mostly too low, and came within a quarter of the measured ordering temperature for 7 of 9 in our first test but only 1 of 11 in a second, where it gave 0.1 to 2 times the measured one, and it was far too high for a ferromagnetic iodide."}, "notes": ["The couplings are from the energies of collinear orders, with the relaxed crystal held. 17 runs were made, in cells of up to 40 atoms. The k-meshes have 36 to 72 points.", "The Curie–Weiss temperature is much rougher than an ordering temperature, and can have the wrong sign where couplings compete.", "A coupling's neighbours are the number of such pairs that an atom of its first site has, on average.", "With the same couplings, quantum spins S would have mean-field and Curie–Weiss temperatures (S + 1)/S times as large as these classical ones.", "With a U the couplings and magnons may still be too strong. Classical spins order too low, which can hide that in the temperature.", "The values leave out spin–orbit coupling.", "The remaining notes are on the crystal's structure and ground state.", "r²SCAN+U can choose the wrong magnetic order, or give one to a crystal that really has none.", "A U can give moments to a compound with one d electron that really has none, as it does the metal SrVO₃, and VO₂, whose ions really pair."], "structure": {"cell": {"a": 5.431, "b": 5.534, "c": 9.508, "beta": 124.76}, "sites": [["Ca", "4e", 0.259, 0.0457, 0.7494], ["Hf", "2a", 0, 0, 0], ["V", "2d", 0.5, 0, 0.5], ["O", "4e", 0.1696, 0.0268, 0.2559], ["O", "4e", 0.2568, 0.6996, 0.0469], ["O", "4e", 0.354, 0.2185, 0.0441]], "relaxed_in": "r²SCAN+U (U = 1 eV on V)", "starting_structure": "a calculated one from the Alexandria database"}, "values": {"curie_temperature_K": 20, "mean_field_temperature_K": 28, "curie_weiss_temperature_K": 28, "model_keeps_the_order": true, "magnon_bandwidth_meV": 31, "spin_wave_stiffness_meV_Å2": 54, "exchange_stiffness_pJ_per_m": 0.19, "mean_spins_with_what_they_induce_μB": {"V": 1.0}, "chief_couplings": [{"pair": "V–V", "distance_Å": 5.43, "neighbours": 2, "J_meV": 0.23}, {"pair": "V–V", "distance_Å": 5.5, "neighbours": 4, "J_meV": 1.18}, {"pair": "V–V", "distance_Å": 5.5, "neighbours": 4, "J_meV": 0.78}, {"pair": "V–V", "distance_Å": 5.53, "neighbours": 2, "J_meV": 0.11}, {"pair": "V–V", "distance_Å": 7.75, "neighbours": 2, "J_meV": -0.38}, {"pair": "V–V", "distance_Å": 7.81, "neighbours": 2, "J_meV": -0.32}]}, "ground_state": {"method": "r²SCAN+U", "program": "dft", "energy_above_hull_meV_per_atom": 26, "magnetic_order": "ferromagnetic"}, "notes_on_the_results": {"notes": ["They are fitted to E = −Σ J e·e over pairs of unit vectors, so a positive J favours parallel spins. There are 6 couplings, out to 7.8 Å, which take in those of longer bonds. The fit has no separate term for one bond within that reach. The fit misses the energies by 0.08 meV per spin, where those energies span 7.9 meV per spin.", "All of one atom's couplings add up to: V +7.13 meV.", "In the model this order is stable against every small turn, so no spiral, canting or other order lies lower.", "The magnons are from linear spin-wave theory without anisotropy. Their stiffness is the geometric mean of three principal values that run from 42 to 88 meV Å²."]}, "run_times": {"this_property": ["r²SCAN+U single point, 17 runs (spin-polarised): from 19 s (20 atoms, 72 k-points) to 81 s (40 atoms, 48 k-points) on 16 vCPUs (AMD EPYC), summing to 13 min.", "UppASD, classical Heisenberg Monte Carlo temperature scan with the model's ground state and spin waves (2 spins and 16 couplings per cell, supercells of some thousands of spins): 16 s on 16 vCPUs (Intel Xeon).", "Together these used 3.5 vCPU-hours."]}}